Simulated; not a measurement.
{"formula": "RbPb2PuBr8", "space_group": "P2/m", "property": "band gap", "method": {"name": "HSE06, without phonons or spin–orbit coupling", "program": "dft", "known_error": "We have no test on such magnets, and in our tests on four magnetic dioxides of actinides HSE06 missed the measured gap by 0.3 eV on average."}, "notes": ["The least direct gap is taken within one spin.", "Spin–orbit coupling, which is left out, splits a partly filled f shell, and may change this gap markedly.", "Coordinates of k are in the reciprocal axes of the conventional cell.", "The remaining notes are on the crystal's structure and ground state.", "A partly filled 5f shell has several states in r²SCAN, and a calculation can end in one that is up to 0.1 eV per atom above the lowest, with another gap and another ranking of the magnetic orders.", "r²SCAN puts the filled 5f levels of plutonium too high and the empty ones too low, so the real gap may be much wider than r²SCAN's, as it was by 1.5 to 2 eV in our tests of three dioxides.", "r²SCAN+rVV10 can choose the wrong magnetic order, or give one to a crystal that really has none."], "caution": "The crystal's structure or ground state is in some doubt; see the notes after the results.", "values": {"band_gap_eV": 3.29, "gap_type": "indirect", "valence_top_at": "zone-boundary point k = (0.5, 0.5, 0)", "conduction_bottom_at": "zone-boundary point k = (0.5, 0.5, −0.5)", "least_direct_gap_eV": 3.38, "least_direct_gap_at": "zone-boundary point k = (0.5, 0.5, 0)", "band_gap_with_spin_orbit_eV": null}, "structure": {"cell": {"a": 6.926, "b": 9.197, "c": 7.041, "beta": 90.92}, "sites": [["Rb", "1a", 0, 0, 0], ["Pb", "2l", 0.5, 0.2488, 0.5], ["Pu", "1b", 0, 0.5, 0], ["Br", "2m", 0.2573, 0, 0.6106], ["Br", "2n", 0.2341, 0.5, 0.6586], ["Br", "4o", 0.2605, 0.2826, 0.1403]], "relaxed_in": "r²SCAN+rVV10", "starting_structure": "a calculated one from the Alexandria database"}, "ground_state": {"method": "r²SCAN+rVV10", "program": "dft", "energy_above_hull_meV_per_atom": 76, "band_gap_eV": 0.95, "band_gap_with_spin_orbit_eV": 0.78, "magnetic_order": "ferromagnetic", "kind_of_order_is_decided_in_this_method": false}, "notes_on_the_results": {"notes": ["Both edges belong to the majority spin.", "HSE06 with spin–orbit coupling isn't set up here for magnets. The change that the coupling makes in r²SCAN+rVV10 would leave a gap of 3.12 eV, but what it does to this partly filled shell there needn't hold in HSE06.", "The remaining notes are on the crystal's structure and ground state.", "The ground state's moments on plutonium are the spins alone, without the orbital moments that spin–orbit coupling brings. The real moments on plutonium, and their order, may be quite different, or they may vanish.", "The magnetic order is undecided, since the lowest states are too close to rank with confidence."]}, "run_times": {"this_property": ["HSE06 single point with band energies (12 atoms, 3×3×3 k-mesh, bands at 7 k-points, spin-polarised): 6.1 min on 16 vCPUs (Intel Xeon).", "PBEsol+U single point, 2 runs (12 atoms, 8 k-points, spin-polarised): 25 to 28 s each on 4 vCPUs (Intel Xeon).", "PBEsol+U search for the lowest filling of the orbitals (12 atoms, 8 k-points, spin-polarised, light settings): 2.4 min on 4 vCPUs (Intel Xeon).", "HSE06 single point with band energies, with its SCF unconverged, 2 runs (12 atoms, 3×3×3 k-mesh, bands at 7 k-points, spin-polarised): 76 s to 2.1 min each on 32 vCPUs (Intel Xeon).", "Together these used 3.7 vCPU-hours."]}}